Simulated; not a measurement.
{"formula": "SnNb2F11", "space_group": "Ibam", "property": "electric field gradients and quadrupole couplings", "method": {"name": "r²SCAN", "program": "dft", "known_error": "In our tests on 74 crystals, none a known magnet or with a U, 83 quadrupole couplings lay typically 10% from the measured ones, but small ones can be far off, and in four salts with nearly degenerate d orbitals Fe's Mössbauer splittings were mostly 1.6 to 3 times too large."}, "notes": ["The gradients are for atoms at rest. Vzz is the tensor's principal value of largest size. A coupling is the size of eQVzz/h, for the isotope's tabulated quadrupole moment Q (Stone, IAEA, INDC(NDS)-0833, 2021). A site's number counts its element's sites in the structure's order.", "Spin–orbit coupling is left out, which can move the gradients at and beside Sn. In our tests it moved some heavy elements' by next to nothing, and Bi's in Bi₂Se₃ by over half.", "The gradients are those of the magnetic state, whose order, uneven filling of the orbitals or slight distortion can give a site a gradient or an asymmetry that the structure's symmetry forbids. Where it makes a site's atoms differ, the largest is given. An NQR line leaves out the hyperfine field of that order, which would split it.", "The remaining notes are on the crystal's structure and ground state.", "Without a U, r²SCAN can turn an insulating oxide or halide with moments into a metal.", "r²SCAN can give a metal moments that are too large, or that the real one lacks, and can choose the wrong order."], "caution": "Some of these results are doubtful; see the notes after them.", "values": {"sites": {"Sn": {"Vzz_1e21_V_per_m2": -1.39, "asymmetry": 0.18}, "Nb": {"Vzz_1e21_V_per_m2": -8.04, "asymmetry": 0.89, "Vzz_axis": "along c", "isotope": "93Nb", "quadrupole_coupling_size_MHz": 62.2, "highest_NQR_line_MHz": 9.67}, "F1": {"Vzz_1e21_V_per_m2": 14.1, "asymmetry": 0.32}, "F2": {"Vzz_1e21_V_per_m2": 14.2, "asymmetry": 0.06}, "F3": {"Vzz_1e21_V_per_m2": 8.9, "asymmetry": 0.55}, "F4": {"Vzz_1e21_V_per_m2": 8.74, "asymmetry": 0.33}}}, "structure": {"cell": {"a": 7.693, "b": 10.001, "c": 11.108}, "sites": [["Sn", "4a", 0, 0, 0.25], ["Nb", "8j", 0.1312, 0.3202, 0], ["F", "4d", 0.5, 0, 0], ["F", "8j", 0.1336, 0.7179, 0], ["F", "16k", 0.0995, 0.1922, 0.1298], ["F", "16k", 0.2452, 0.0758, 0.3792]], "relaxed_in": "r²SCAN", "starting_structure": "a calculated one from the Alexandria database"}, "ground_state": {"method": "r²SCAN", "program": "dft", "energy_above_hull_meV_per_atom": 43, "magnetic_order": "ferromagnetic", "kind_of_order_is_decided_in_this_method": false}, "notes_on_the_results": {"notes": ["By Löwdin's projections, Nb's d orbitals hold 2.75 electrons, and dxy + dx²−y² − (dxz + dyz)/2 − dz² is −0.22, with z along the axis of Vzz. These counts move charge from anions to cations, so they compare only between sites with like neighbours, and to about 0.03 electron. A positive imbalance makes Vzz more positive, but uneven p orbitals, which aren't counted, often outweigh it.", "At Sn, F1, F2, F3 and F4, a coarser mesh of k-points may change the gradient by up to a quarter, or by 0.04 × 10²¹ V/m² where it is small.", "Where the asymmetry is near 1, Vzz's sign and axis say little.", "The remaining notes are on the crystal's structure and ground state.", "The magnetic order is undecided, since the lowest states are too close to rank with confidence."]}, "run_times": {"this_property": ["r²SCAN single point with electric field gradients, 2 runs (28 atoms, spin-polarised): 33 s (144 k-points) and 52 s (256 k-points) on 16 vCPUs (AMD EPYC).", "r²SCAN single point (28 atoms, 256 k-points, spin-polarised): 73 s on 16 vCPUs (AMD EPYC).", "Together these used 42 vCPU-minutes."]}}